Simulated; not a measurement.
{"formula": "C13H18BrNO2S", "space_group": "P-1", "property": "refractive index and optical absorption", "method": {"name": "r²SCAN+rVV10 by independent particles, moved to HSE06's gap, without excitons, local fields, phonons or spin–orbit coupling", "program": "dft", "known_error": "In our tests on three crystals of molecules or rare-gas atoms the refractive index was 6 to 9% too high, partly because their relaxed cells are denser than the measured ones."}, "notes": ["Local fields, which are strong in a molecule or a molecular ion, would lower the index most along its bonds, and can halve the birefringence, though they hardly changed a carbonate's.", "The onsets rest on HSE06's gap, which is too narrow in such crystals, and leave out excitons, which lower a real edge and so take back much of that error, or reverse it. In our two tests, that gap lay 0.3 and 0.4 eV above the measured edge of absorption.", "The remaining notes are on the crystal's structure and ground state.", "In a crystal of molecules, the gap in r²SCAN+rVV10 was typically 35 to 45% narrower than by G₀W₀ in our tests."], "structure": {"cell": {"a": 6.687, "b": 9.168, "c": 11.466, "alpha": 75.54, "beta": 79.87, "gamma": 87.85}, "sites": [["C", "2i", 0.0177, 0.1275, 0.2109], ["C", "2i", 0.0225, 0.8202, 0.589], ["C", "2i", 0.0658, 0.2264, 0.5074], ["C", "2i", 0.0987, 0.1703, 0.3008], ["C", "2i", 0.0979, 0.4512, 0.857], ["C", "2i", 0.136, 0.3665, 0.7562], ["C", "2i", 0.1892, 0.9049, 0.7692], ["C", "2i", 0.2292, 0.8552, 0.5704], ["C", "2i", 0.2937, 0.5243, 0.8663], ["C", "2i", 0.3131, 0.8976, 0.6595], ["C", "2i", 0.303, 0.249, 0.7754], ["C", "2i", 0.4573, 0.4061, 0.8919], ["C", "2i", 0.4968, 0.3137, 0.7978], ["H", "2i", -0.0188, 0.5362, 0.8375], ["H", "2i", 0.0212, 0.3415, 0.5106], ["H", "2i", 0.0095, 0.154, 0.5978], ["H", "2i", -0.0024, 0.311, 0.7504], ["H", "2i", 0.0381, 0.374, 0.9449], ["H", "2i", 0.116, 0.1197, 0.1267], ["H", "2i", 0.0787, 0.1343, 0.9213], ["H", "2i", 0.1825, 0.4466, 0.6678], ["H", "2i", 0.2313, 0.2224, 0.4898], ["H", "2i", 0.2592, 0.1974, 0.2841], ["H", "2i", 0.2665, 0.586, 0.9375], ["H", "2i", 0.3251, 0.8478, 0.4853], ["H", "2i", 0.3398, 0.202, 0.6953], ["H", "2i", 0.3474, 0.6067, 0.7803], ["H", "2i", 0.4098, 0.3259, 0.9807], ["H", "2i", 0.3939, 0.7754, 0.1799], ["H", "2i", 0.4737, 0.923, 0.6457], ["H", "2i", 0.4002, 0.5432, 0.1033], ["O", "2i", 0.1942, 0.8646, 1.0016], ["O", "2i", 0.5113, 0.9506, 0.852], ["N", "2i", 0.2287, 0.1276, 0.8845], ["S", "2i", 0.2941, 0.9549, 0.8849], ["Br", "2i", 0.3689, 0.5573, 0.3616]], "relaxed_in": "r²SCAN+rVV10", "starting_structure": "a measured one from the Crystallography Open Database"}, "values": {"refractive_index_at_long_wavelengths": 1.71, "electronic_permittivity": 2.92, "refractive_index_at_589_nm": 1.74, "refractive_index_at_589_nm_by_polarisation": {"at 32° from b": 1.62, "at 24° from a": 1.78, "at 13° from c": 1.81}, "birefringence_at_long_wavelengths": 0.172, "birefringence_at_589_nm": 0.194, "abbe_number": 33, "onset_of_direct_absorption_at_1_per_μm_eV": 5.05, "onset_above_band_gap_eV": 0.06, "onset_of_direct_absorption_at_10_per_μm_eV": 5.05, "direct_absorption_at_589_nm_per_μm": 0, "efficiency_of_an_ideal_solar_cell_0.5_μm_thick_by_direct_absorption_percent": 0.0}, "ground_state": {"method": "r²SCAN+rVV10", "program": "dft", "energy_above_hull_meV_per_atom": 175, "magnetic_order": "none"}, "notes_on_the_results": {"notes": ["Every transition is moved up by 0.83 eV, which makes the least direct gap 5.05 eV, as in HSE06. The band gap in HSE06 is 5.00 eV, and without phonons nothing is absorbed between the two.", "The transition across r²SCAN+rVV10's least direct gap, at Γ, is allowed: its Kane energy 2|p|²/m is 1.56 eV, as a mean over polarisations.", "Some polarisation reaches 1 per μm at 5.05 eV, and at 5.47 eV all of them do, a spread of 0.42 eV. The first polarisation lies at 30° from c and the last at 35° from b, 86° apart.", "Up to 12 eV, the mean ε₂, smoothed by 0.1 eV, has peaks of 3.7 at 5.7 eV and 1.7 at 8.6 eV.", "The remaining notes are on the crystal's structure and ground state.", "Its volume ends 10% smaller than in the measured structure from which it began. The calculation leaves out thermal and zero-point expansion."]}, "run_times": {"this_property": ["HSE06 single point with band energies (72 atoms, 12 k-points, bands at 6 k-points): 50 s on 32 vCPUs (Intel Xeon).", "r²SCAN+rVV10 single point with independent-particle optics (72 atoms, 30 k-points, 267 bands, k·p interpolation between the k-points): 97 s on 16 vCPUs (Intel Xeon).", "r²SCAN+rVV10 single point with independent-particle optics (72 atoms, 30 k-points, 1 k-point for the optics, 106 empty bands): 67 s on 16 vCPUs (Intel Xeon).", "Together these used 70 vCPU-minutes."]}}